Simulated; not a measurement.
{"formula": "LaY(PO4)2", "space_group": "P-3m1", "property": "Bader charges", "method": {"name": "r²SCAN, with Bader's analysis of the density", "program": "our DFT code", "known_error": "In our tests on over 100 crystals, our DFT code's and VASP's mean charges of an element differed by 0.01 e in the median, and by about 0.3 e at most, in perchlorates, where our DFT code's match a calculation with all the electrons."}, "notes": ["A Bader charge is not an oxidation state: in a salt it's usually smaller, and in an alloy it also counts how the atoms share the space.", "Our own script averages the atoms' charges, and gives any maximum of the density on a bond between two like atoms of a non-metal or metalloid to those atoms.", "The remaining notes are on the crystal's structure and ground state.", "The gap in r²SCAN is typically 20 to 30% too narrow, by our tests."], "structure": {"cell": {"a": 5.247, "c": 7.218}, "sites": [["La", "1a", 0, 0, 0], ["Y", "1b", 0, 0, 0.5], ["P", "2d", "1/3", "2/3", 0.2096], ["O", "2d", "1/3", "2/3", 0.9989], ["O", "6i", 0.1741, 0.8259, 0.2825]], "relaxed_in": "r²SCAN", "starting_structure": "a calculated one from the Alexandria database"}, "values": {"mean_charges_e": {"La": 2.31, "Y": 2.37, "P": 3.89, "O": -1.56}, "mean_basin_volumes_Å3": {"La": 18.6, "Y": 13.0, "P": 2.7, "O": 16.3}}, "ground_state": {"method": "r²SCAN", "program": "our DFT code", "energy_above_hull_meV_per_atom": 111, "magnetic_order": "none"}, "notes_on_the_results": {"notes": ["The basins leave out 3% of the cell, where the density is under 0.001 electrons per bohr³."]}, "run_times": {"this_property": ["Our DFT code, r²SCAN single point with Bader charges (12 atoms, 240 k-points): 12 s on 4 vCPUs (AMD EPYC)."]}}